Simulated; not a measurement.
{"formula": "La2RhGa8", "space_group": "P4/mmm", "property": "relaxed structure and formation energy", "method": {"name": "r²SCAN", "program": "dft", "known_error": "On alloys and other crystals with few anions or none in our tests, it missed measured formation enthalpies by 0.05 eV per atom and volumes by 1.5% on average. Its competing phases and elements may have used any of our builds. Put on one zero, their energies agreed within 0.13 meV per atom in nine of ten, but about one magnetic run in fifty ended in another state."}, "notes": ["The hull is built from a list of measured and predicted phases of these elements, in the same method. Most of those were relaxed by a learned potential and then loosely by DFT, which in a few left the potential's cell as it was.", "In our tests the cohesive energies of 22 transition metals missed by 0.4 eV per atom on average, and a compound carries its elements' errors in proportion.", "The states at the Fermi level are averaged over about 0.1 eV.", "A label such as Ga1 counts that element's sites, in the structure's order.", "The formation energy is relative to double hcp La, fcc Rh and α-Ga.", "Our list of phases has no other structure of this formula, so none was compared."], "values": {"formation_energy_eV_per_atom": -0.549, "energy_above_hull_meV_per_atom": 125, "cohesive_energy_eV_per_atom": 3.82, "band_gap_eV": 0.0, "states_at_fermi_level_per_eV_per_atom": 0.35, "unenhanced_sommerfeld_coefficient_mJ_per_K2_per_mol_of_atoms": 0.82, "density_g_per_cm3": 6.95, "volume_Å3_per_atom": 20.37, "magnetic_order": "none", "dimensions_of_bonding": 3, "is_polar": false, "nearest_neighbours_Å": {"Rh–Ga": 2.57, "Ga–Ga": 2.63, "La–Ga": 3.11}, "neighbours": {"La": "12 Ga (4 at 3.11, 4 at 3.12 and 4 at 3.16 Å) and 1 Rh at 3.51 Å", "Rh": "8 Ga at 2.57 Å and 2 La at 3.51 Å", "Ga1": "8 Ga (4 at 3.12 and 4 at 3.24 Å) and 4 La at 3.16 Å [cuboctahedron]", "Ga2": "8 Ga (4 at 3.02 and 4 at 3.24 Å) and 4 La at 3.12 Å [cuboctahedron]", "Ga3": "2 Rh at 2.57 Å, 7 Ga (1 at 2.63, 2 at 3.02 and 4 at 3.12 Å) and 2 La at 3.11 Å"}, "lowest_mixture_of_other_formulas": [{"formula": "La2RhGa10", "space_group": "I4/mmm", "share_of_atoms": 0.496, "formation_energy_eV_per_atom": -0.608, "structure_is_by_analogy": true}, {"formula": "La3Ga8", "space_group": "Immm", "share_of_atoms": 0.258, "formation_energy_eV_per_atom": -0.727, "structure_is_from": "Alexandria"}, {"formula": "La2Rh3Ga9", "space_group": "Cmcm", "share_of_atoms": 0.246, "formation_energy_eV_per_atom": -0.75, "structure_is_by_analogy": true}], "energy_above_that_mixture_meV_per_atom": 125}, "structure": {"cell": {"a": 4.409, "c": 11.528}, "sites": [["La", "2g", 0, 0, 0.3041], ["Rh", "1a", 0, 0, 0], ["Ga", "2e", 0, 0.5, 0.5], ["Ga", "2h", 0.5, 0.5, 0.2938], ["Ga", "4i", 0, 0.5, 0.1142]], "relaxed_in": "r²SCAN", "before_relaxation": {"source": "a calculated one from the Alexandria database", "space_group": "P4/mmm", "cell": {"a": 4.437, "c": 11.578}, "sites": [["La", "2g", 0, 0, 0.3043], ["Rh", "1a", 0, 0, 0], ["Ga", "2e", 0, 0.5, 0.5], ["Ga", "2h", 0.5, 0.5, 0.3023], ["Ga", "4i", 0, 0.5, 0.1151]]}}, "notes_on_the_results": {"notes": ["DFT reaches this structure both by itself and after a learned potential has taken the relaxation's first steps. No distortion of lower symmetry was looked for, except any that an order of spins or orbitals brings, so the crystal may be unstable against one.", "No moments survive from a start with parallel spins."]}, "run_times": {"relaxation_and_ground_state": ["The learned potential PET-MAD, first guess at the structure, which DFT may not use (11 atoms): 11 s on 4 vCPUs (Intel Xeon).", "r²SCAN single point, 5 runs (11 atoms): from 13 s (144 k-points, light settings) to 32 s (384 k-points) on 4 vCPUs (Intel Xeon), summing to 2.0 min.", "r²SCAN relaxation, 2 runs (11 atoms, 196 k-points, 6 steps): 8 to 9 s each on 16 vCPUs (AMD EPYC).", "r²SCAN relaxation (11 atoms, 72 k-points, 4 steps): 19 s on 4 vCPUs (Intel Xeon).", "r²SCAN single point with band energies (11 atoms, 196 k-points, bands at 121 k-points): 7 s on 16 vCPUs (AMD EPYC).", "Together these used 16 vCPU-minutes."]}}